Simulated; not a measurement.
{"series": "added X (7.0 per nm², or 1/2 for each (1×1) cell of the unreconstructed face), on bare Rh(100)", "what_changes": "the halogen X", "about": "These values are gathered from the members' own records, and the series may have further members that aren't given here. A pair of members is compared in the methods that have both. The methods disagree on it if two put it in opposite orders, each by more than any stated margin, and it's otherwise too close to tell if one is within that margin. Signs are counted likewise. A percentage is null where the mean size is within the margin. Agreement between methods doesn't show that they're right.", "quantities": [{"quantity": "the mean energy of 1/2 X₂(g) → X(surface), in eV", "methods_and_checks": ["r²SCAN+rVV10, on the lowest structures that a search on learned potentials and DFT's relaxations found. A mean or a change counts from the starting surface. RPBE and rev-vdW-DF2 are single points on the r²SCAN+rVV10 structures and lattice, and of those only rev-vdW-DF2 has dispersion. The cell keeps the untreated lattice, so a modified layer can be strained. Energies have no zero-point, thermal or spin–orbit terms, and none is a barrier. Against measurements, r²SCAN+rVV10 overbound atoms on metals by a mean 12% of their bonds (28% for halogens), where RPBE erred by 5%, and its shifts of levels were off by 38%. Both missed our marks."], "members": [{"member": "F", "note": "The added atoms lie on the surface, and break none of its back bonds. Its own record lists a doubt.", "r²SCAN+rVV10": -3.11, "RPBE": -2.43, "rev-vdW-DF2": -2.8}, {"member": "Cl", "note": "The added atoms lie on the surface, and break none of its back bonds. Its own record lists a doubt.", "r²SCAN+rVV10": -2.47, "RPBE": -1.55, "rev-vdW-DF2": -2.12}, {"member": "Br", "note": "The added atoms lie on the surface, and break none of its back bonds. Its own record lists a doubt.", "r²SCAN+rVV10": -2.41, "RPBE": -1.45, "rev-vdW-DF2": -2.08}, {"member": "I", "note": "The added atoms lie on the surface, and break none of its back bonds. Its own record lists a doubt.", "r²SCAN+rVV10": -2.4, "RPBE": -1.34, "rev-vdW-DF2": -2.08}], "agreement": {"margin": 0.03, "all methods": {"on_each_member's_sign": {"agree": 4, "disagree": 0}, "on_each_pair's_order": {"agree": 5, "disagree": 0, "too_close_to_tell": 1}}, "RPBE against r²SCAN+rVV10": {"on_each_member's_sign": {"agree": 4, "disagree": 0}, "on_each_pair's_order": {"agree": 5, "disagree": 0, "too_close_to_tell": 1}, "mean_difference": 0.905, "mean_absolute_difference_as_percent_of_the_mean_size": 34.8, "mean_absolute_difference_in_changes_between_members_as_percent_of_their_mean_size": 53.9}, "rev-vdW-DF2 against r²SCAN+rVV10": {"on_each_member's_sign": {"agree": 4, "disagree": 0}, "on_each_pair's_order": {"agree": 5, "disagree": 0, "too_close_to_tell": 1}, "mean_difference": 0.328, "mean_absolute_difference_as_percent_of_the_mean_size": 12.6, "mean_absolute_difference_in_changes_between_members_as_percent_of_their_mean_size": 5.9}}}, {"quantity": "the change of the work function, in eV", "methods_and_checks": ["r²SCAN+rVV10, on the lowest structures that a search on learned potentials and DFT's relaxations found. A mean or a change counts from the starting surface. RPBE and rev-vdW-DF2 are single points on the r²SCAN+rVV10 structures and lattice, and of those only rev-vdW-DF2 has dispersion. The cell keeps the untreated lattice, so a modified layer can be strained. Energies have no zero-point, thermal or spin–orbit terms, and none is a barrier. Against measurements, r²SCAN+rVV10 overbound atoms on metals by a mean 12% of their bonds (28% for halogens), where RPBE erred by 5%, and its shifts of levels were off by 38%. Both missed our marks."], "members": [{"member": "F", "note": "Its own record lists a doubt.", "r²SCAN+rVV10": 1.35, "RPBE": 1.24, "rev-vdW-DF2": 1.2}, {"member": "Cl", "note": "Its own record lists a doubt.", "r²SCAN+rVV10": -0.38, "RPBE": -0.34, "rev-vdW-DF2": -0.48}, {"member": "Br", "note": "Its own record lists a doubt.", "r²SCAN+rVV10": -0.76, "RPBE": -0.74, "rev-vdW-DF2": -0.88}, {"member": "I", "note": "Its own record lists a doubt.", "r²SCAN+rVV10": -1.37, "RPBE": -1.32, "rev-vdW-DF2": -1.45}], "agreement": {"margin": 0.03, "all methods": {"on_each_member's_sign": {"agree": 4, "disagree": 0}, "on_each_pair's_order": {"agree": 6, "disagree": 0}}, "RPBE against r²SCAN+rVV10": {"on_each_member's_sign": {"agree": 4, "disagree": 0}, "on_each_pair's_order": {"agree": 6, "disagree": 0}, "mean_difference": 0.0, "mean_absolute_difference_as_percent_of_the_mean_size": 5.7, "mean_absolute_difference_in_changes_between_members_as_percent_of_their_mean_size": 5.9}, "rev-vdW-DF2 against r²SCAN+rVV10": {"on_each_member's_sign": {"agree": 4, "disagree": 0}, "on_each_pair's_order": {"agree": 6, "disagree": 0}, "mean_difference": -0.112, "mean_absolute_difference_as_percent_of_the_mean_size": 11.7, "mean_absolute_difference_in_changes_between_members_as_percent_of_their_mean_size": 2.7}}}, {"quantity": "the energy to take off Rh(g), in eV", "methods_and_checks": ["r²SCAN+rVV10. Each value is one local removal from the lowest structure that a search found, with ligands from within 5 Å. What stays behind was only relaxed, so a value is an upper bound, and can jump by several eV between members with the atom that was within reach and how well its hole heals. All the methods share those structures, so their agreement doesn't make such a jump a trend in etching. None has been checked against a measurement. RPBE and rev-vdW-DF2 are single points on the r²SCAN+rVV10 structures and lattice, and of those only rev-vdW-DF2 has dispersion. The cell keeps the untreated lattice, so a modified layer can be strained. Energies have no zero-point, thermal or spin–orbit terms, and none is a barrier."], "members": [{"member": "F", "note": "Bonds cut: 8 Rh–Rh and 1 Rh–F. Its own record lists a doubt.", "r²SCAN+rVV10": 6.55, "RPBE": 5.4, "rev-vdW-DF2": 6.79}, {"member": "Cl", "note": "Bonds cut: 8 Rh–Rh and 2 Rh–Cl. Its own record lists a doubt.", "r²SCAN+rVV10": 5.78, "RPBE": 4.69, "rev-vdW-DF2": 6.06}, {"member": "Br", "note": "Bonds cut: 8 Rh–Rh and 2 Rh–Br. Its own record lists a doubt.", "r²SCAN+rVV10": 5.84, "RPBE": 4.79, "rev-vdW-DF2": 6.13}, {"member": "I", "note": "Bonds cut: 8 Rh–Rh and 2 Rh–I. Its own record lists a doubt.", "r²SCAN+rVV10": 6.0, "RPBE": 4.97, "rev-vdW-DF2": 6.29}], "agreement": {"margin": 0.03, "all methods": {"on_each_member's_sign": {"agree": 4, "disagree": 0}, "on_each_pair's_order": {"agree": 6, "disagree": 0}}, "RPBE against r²SCAN+rVV10": {"on_each_member's_sign": {"agree": 4, "disagree": 0}, "on_each_pair's_order": {"agree": 6, "disagree": 0}, "mean_difference": -1.08, "mean_absolute_difference_as_percent_of_the_mean_size": 17.9, "mean_absolute_difference_in_changes_between_members_as_percent_of_their_mean_size": 16.2}, "rev-vdW-DF2 against r²SCAN+rVV10": {"on_each_member's_sign": {"agree": 4, "disagree": 0}, "on_each_pair's_order": {"agree": 6, "disagree": 0}, "mean_difference": 0.275, "mean_absolute_difference_as_percent_of_the_mean_size": 4.6, "mean_absolute_difference_in_changes_between_members_as_percent_of_their_mean_size": 6.5}}}, {"quantity": "the energy to take off RhX₃(g), in eV", "methods_and_checks": ["r²SCAN+rVV10. Each value is one local removal from the lowest structure that a search found, with ligands from within 5 Å. What stays behind was only relaxed, so a value is an upper bound, and can jump by several eV between members with the atom that was within reach and how well its hole heals. All the methods share those structures, so their agreement doesn't make such a jump a trend in etching. None has been checked against a measurement. RPBE and rev-vdW-DF2 are single points on the r²SCAN+rVV10 structures and lattice, and of those only rev-vdW-DF2 has dispersion. The cell keeps the untreated lattice, so a modified layer can be strained. Energies have no zero-point, thermal or spin–orbit terms, and none is a barrier."], "members": [{"member": "F", "note": "Bonds cut: 8 Rh–Rh and 5 Rh–F. It had 1 of its 3 ligands, and took 2 from other atoms. Its own record lists a doubt.", "r²SCAN+rVV10": 6.23, "RPBE": 3.84, "rev-vdW-DF2": 5.73}, {"member": "Cl", "note": "Bonds cut: 10 Rh–Cl and 8 Rh–Rh. It had 2 of its 3 ligands, and took 1 from other atoms. Its own record lists a doubt.", "r²SCAN+rVV10": 7.08, "RPBE": 3.84, "rev-vdW-DF2": 6.41}, {"member": "Br", "note": "Bonds cut: 10 Rh–Br and 8 Rh–Rh. It had 2 of its 3 ligands, and took 1 from other atoms. Its own record lists a doubt.", "r²SCAN+rVV10": 7.23, "RPBE": 3.78, "rev-vdW-DF2": 6.53}, {"member": "I", "note": "Bonds cut: 8 Rh–Rh and 10 Rh–I. It had 2 of its 3 ligands, and took 1 from other atoms. Its own record lists a doubt.", "r²SCAN+rVV10": 7.09, "RPBE": 3.23, "rev-vdW-DF2": 6.34}], "agreement": {"margin": 0.03, "all methods": {"on_each_member's_sign": {"agree": 4, "disagree": 0}, "on_each_pair's_order": {"agree": 1, "disagree": 3, "too_close_to_tell": 2}}, "RPBE against r²SCAN+rVV10": {"on_each_member's_sign": {"agree": 4, "disagree": 0}, "on_each_pair's_order": {"agree": 1, "disagree": 3, "too_close_to_tell": 2}, "mean_difference": -3.24, "mean_absolute_difference_as_percent_of_the_mean_size": 46.8, "mean_absolute_difference_in_changes_between_members_as_percent_of_their_mean_size": 153.5}, "rev-vdW-DF2 against r²SCAN+rVV10": {"on_each_member's_sign": {"agree": 4, "disagree": 0}, "on_each_pair's_order": {"agree": 5, "disagree": 0, "too_close_to_tell": 1}, "mean_difference": -0.655, "mean_absolute_difference_as_percent_of_the_mean_size": 9.5, "mean_absolute_difference_in_changes_between_members_as_percent_of_their_mean_size": 25.9}}}]}